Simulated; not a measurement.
{"formula": "Nd(SO4)(OH)", "space_group": "P2_1/c", "property": "point defect", "of": {"defect": "Hf on Nd's site"}, "method": {"name": "r²SCAN supercell at one k-point, searched from several starting structures in PBEsol, relaxed in VASP, given its energies by single points in our DFT code, corrected for its size, and set against HSE06's band edges", "program": "VASP 6.6.1 for the supercells' structures, with our DFT code for their energies, our DFT code for the band edges and the permittivity, and pydefect 0.10.1 for the correction", "known_error": "Twenty donors' levels were 0.15 eV from measured ones on average, but the seven deeper than 0.1 eV were 0.4 off and the worst 1.4; formation energies were 0.5 eV off for Schottky and Frenkel pairs, nearly all in halides, and a like calculation of neutral oxygen vacancies was 0.8 eV off. All those tests but the oxygen vacancies' had VASP's energies for the supercells, and not our DFT code's. The cells weren't relaxed again in our DFT code, which would usually change the energies only slightly. A capture's relaxation and emission peak are more sensitive to that."}, "notes": ["Charges from +1 to −1 were calculated, in a supercell of 128 atoms whose images lie 9.6 Å apart. There, at one mean-value k-point, away from Γ, VASP relaxed twelve defect structures with PBEsol, and then, with r²SCAN, the best at each charge that the defect held. A relaxation stops, often at its first step in the second functional, once it is predicted to gain under 4 meV more in the first or 8 meV in the second, and that gain is counted. One that runs out of steps may have up to 50 meV left. The size correction (after Kumagai and Oba) uses a static permittivity of 7.7 to 10.5 by axis.", "Aligned by the mean electrostatic potential, HSE06's valence-band top lies 0.83 eV below r²SCAN's, and its conduction-band bottom 0.35 eV above r²SCAN's, whose gap is 6.21 eV with the supercell's settings. The 4f electrons of Nd are held in the core, so any band edge, level or trapping that they would bring is left out. Unless it is said below, a deep level stays put while those edges move, so its depth changes by that edge's shift.", "Where Hf has a partly filled d or f shell, its levels are less sure, since r²SCAN misplaces such a shell.", "Each charge's spin was chosen at a k-point that splits degenerate levels, and in PBEsol unless another came close there, so a higher one may be the true one. Only the nearest neighbours are listed, so longer bonds may be left out. HSE06 often makes so wide a gap too narrow, by a few tenths of an eV or, in the widest, by over 2 eV, so levels may lie further from one edge or both than is given, and one just inside the true gap may be missed. The edges' error also passes into the formation energies of charged states, and of those with a shallow or localised carrier.", "Spin–orbit coupling is left out, though it is strong in the 5d shell of Hf, so any level or spin that involves that shell is less sure.", "The remaining notes are on the crystal's structure and ground state.", "Nd is calculated as trivalent, with its 4f electrons held in the core, so their moment and levels are left out. Its PAW file is pslibrary's, regenerated with an added f projector that was set by agreement with VASP.", "The gap in r²SCAN is usually too narrow, but the 4f levels that are left out, above all Pr's and Tb's, can really lie inside a wide gap, and make the real one narrower still."], "values": {"host_band_gap_eV": 7.38, "stable_charges": [1, -1], "transition_levels": [{"charges": "+1/-1", "above_valence_band_eV": 5.24, "below_conduction_band_eV": 2.15}], "formation_energy_with_fermi_level_at_valence_band_top_eV": {"+1": -1.72, "0": 3.94, "-1": 8.75}, "formation_energy_with_fermi_level_in_mid_gap_eV": 1.97, "growth_for_these_energies": {"favours_the_defect": "most", "chemical_potentials_from_elements_at_0_K_eV": {"Hf": -7.83, "Nd": -7.85}, "in_equilibrium_with": ["H₂ gas at 1000 K and 1 bar", "solid Nd₂(SO₄)₃ from the Materials Project", "solid Nd₂(SO₄)₃·8H₂O from the Materials Project", "solid HfO₂ from the Materials Project"]}, "capture_of_a_carrier": {"charge_before": -1, "captures": "hole", "zero_phonon_line_eV": 4.81, "relaxation_energy_eV": null, "mean_phonon_energy_meV": null, "huang_rhys_factor": null, "classical_barrier_to_nonradiative_capture_eV": null, "emission_peak_if_radiative_eV": null, "emission_width_at_300_K_eV": null}}, "structure": {"cell": {"a": 4.491, "b": 12.491, "c": 7.043, "beta": 111.34}, "sites": [["Nd", "4e", 0.1642, 0.0644, 0.3019], ["H", "4e", 0.2101, 0.6543, 0.9742], ["S", "4e", 0.4052, 0.1455, 0.8869], ["O", "4e", 0.198, 0.0687, 0.9488], ["O", "4e", 0.2278, 0.2455, 0.8185], ["O", "4e", 0.2363, 0.5852, 0.0413], ["O", "4e", 0.3014, 0.6654, 0.4386], ["O", "4e", 0.4717, 0.0963, 0.7157]], "relaxed_in": "r²SCAN", "starting_structure": "a measured one from the Crystallography Open Database"}, "ground_state": {"method": "r²SCAN", "program": "our DFT code", "energy_above_hull_meV_per_atom": 0, "magnetic_order_without_4f_moments": "none"}, "notes_on_the_results": {"notes": ["The formation energies and levels are from single points in our DFT code with r²SCAN, at the same k-point, on the structures that VASP relaxed: the perfect cell's and the defect's at charges of +1, 0 and −1. The elements' energies are our DFT code's too, as the chemical potentials are. The structures, the spins, the orbitals that decide which states count and the relaxation that follows a capture are VASP's. So are r²SCAN's own gap and band edges above, and the energy by which the perfect crystal traps a carrier, which therefore compares only roughly with the energies here. Our DFT code holds the 4f electrons of Nd in the core too, with an f projector that was set by agreement with VASP.", "The level (+1/−1) takes more than one electron at once (negative U), and there the charge 0 lies 0.42 eV higher.", "At a charge of +1, it has 8 O at 2.11 to 2.50 Å and 1 H at 2.59 Å, where Nd had 9 O at 2.39 to 2.76 Å and 1 H at 2.90 Å (of which 1 O is now 3.25 Å away). At a charge of −1, it has 7 O at 1.87 to 2.38 Å, where Nd had 9 O at 2.39 to 2.76 Å and 1 H at 2.90 Å (of which 1 H is now 3.70 Å away and 2 O are now 2.84 to 3.76 Å away), and lies 0.3 Å off the site, and one H atom has moved 1.3 Å off its site.", "At a charge of −1 the defect can capture a hole from the valence-band top, which frees 4.81 eV. The energy that the atoms then give to phonons is too sensitive to the small forces that were left on the initial structure, so it isn't given, and nor is what follows from it. Any error in HSE06's gap passes into these energies. This capture is at the level (0/−1), 4.81 eV above the valence-band top and 2.57 eV below the conduction-band bottom. That isn't among the levels above, since the state at a charge of 0 misses being stable by 0.42 eV where it comes nearest. In that state, with one unpaired electron and 91% of the atoms' spin on one Hf, it has 8 O at 2.20 to 2.47 Å and 1 H at 2.67 Å, where Nd had 9 O at 2.39 to 2.76 Å and 1 H at 2.90 Å (of which 1 O is now 3.42 Å away), and lies 0.3 Å off the site. Transitions within Hf's own d or f shells weren't calculated. The hole is taken from its band's edge, though by this method it first traps itself in this crystal, by 1.08 eV, which would lower the zero-phonon line by as much.", "H₂ and O₂ are taken as no richer than at 1000 K and 1 bar, and all else is at 0 K. With the Fermi level less than 1.72 eV above the valence-band top its energy is below zero, so it would form until it had pushed the Fermi level back."]}, "run_times": {"this_property": ["Our DFT code, r²SCAN single point (32 atoms, 24 k-points): 28 s on 4 vCPUs (Intel Xeon).", "Our DFT code, HSE06 single point with band energies (32 atoms, 12 k-points, bands at 4 k-points): 2.2 min on 16 vCPUs (Intel Xeon).", "Our DFT code, r²SCAN single point with band energies (32 atoms, 56 k-points, bands at 4 k-points): 10 s on 16 vCPUs (Intel Xeon).", "Our DFT code, r²SCAN DFPT Γ-point phonons, permittivity and Born charges with their ground state (32 atoms, 24 k-points): 18 min on 16 vCPUs (Intel Xeon).", "pydefect, finite-size charge corrections, 12 runs: 2 to 4 s each on 4 vCPUs, summing to 38 s.", "Our DFT code, r²SCAN single point, 4 runs (128 atoms, 1 k-point): from 22 s to 37 s (spin-polarised) on 16 vCPUs (Intel Xeon), summing to 1.8 min.", "Its runs, timed or not, include those on the perfect crystal, and any on an element, but not those behind its hull of competing phases."]}}